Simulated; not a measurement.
{"formula": "Mg2IrSi", "space_group": "P6_3/mmc", "property": "relaxed structure and formation energy", "method": {"name": "r²SCAN", "program": "our DFT code", "known_error": "On alloys and other crystals with few anions or none in our tests, it missed measured formation enthalpies by 0.05 eV per atom and volumes by 1.5% on average. Its competing phases and elements may have used one too. Put on one zero, their energies agreed within 0.13 meV per atom in nine of ten, but about one magnetic run in fifty ended in another state."}, "notes": ["A learned potential took the relaxation's first steps, and DFT finished it. No distortion of lower symmetry was looked for, except any that an order of spins or orbitals brings, so the crystal may be unstable against one.", "The values with spin–orbit coupling rest on a further run, with no atom moved. All the others leave it out. In our tests on six compounds, our DFT code and VASP differed by 0.01 eV per atom on average in the coupling's effect on the formation energy.", "The hull is built from a list of measured and predicted phases of these elements, in the same method. Most of those were relaxed by a learned potential and then loosely by DFT, which in a few left the potential's cell as it was.", "In our tests the cohesive energies of 22 transition metals missed by 0.4 eV per atom on average, and a compound carries its elements' errors in proportion.", "The states at the Fermi level are averaged over about 0.1 eV.", "The formation energy is relative to hcp Mg, fcc Ir and diamond Si.", "Our list of phases has no other structure of this formula, so none was compared."], "structure": {"cell": {"a": 4.167, "c": 8.835}, "sites": [["Mg", "4f", "1/3", "2/3", 0.584], ["Ir", "2c", "1/3", "2/3", 0.25], ["Si", "2b", 0, 0, 0.25]], "relaxed_in": "r²SCAN", "before_relaxation": {"source": "a calculated one from the Open Quantum Materials Database", "space_group": "P6_3/mmc", "cell": {"a": 4.196, "c": 8.854}, "sites": [["Mg", "4f", "1/3", "2/3", 0.5831], ["Ir", "2c", "1/3", "2/3", 0.25], ["Si", "2b", 0, 0, 0.25]]}}, "values": {"formation_energy_eV_per_atom": -0.642, "energy_above_hull_meV_per_atom": 0, "cohesive_energy_eV_per_atom": 4.45, "band_gap_eV": 0.0, "states_at_fermi_level_per_eV_per_atom": 0.18, "unenhanced_sommerfeld_coefficient_mJ_per_K2_per_mol_of_atoms": 0.42, "density_g_per_cm3": 6.72, "volume_Å3_per_atom": 16.6, "magnetic_order": "none", "formation_energy_with_spin_orbit_eV_per_atom": -0.631, "band_gap_with_spin_orbit_eV": 0.0, "states_at_fermi_level_with_spin_orbit_per_eV_per_atom": 0.19, "dimensions_of_bonding": 3, "is_polar": false, "nearest_neighbours_Å": {"Ir–Si": 2.41, "Mg–Ir": 2.82}, "neighbours": {"Mg": "4 Ir (3 at 2.82 and 1 at 2.95 Å), 3 Si at 2.82 Å and 4 Mg (3 at 2.83 and 1 at 2.93 Å)", "Ir": "3 Si at 2.41 Å and 8 Mg (6 at 2.82 and 2 at 2.95 Å)", "Si": "3 Ir at 2.41 Å and 6 Mg at 2.82 Å"}, "lowest_mixture_of_other_formulas": [{"formula": "MgIrSi", "space_group": "Pnma", "share_of_atoms": 0.516, "formation_energy_eV_per_atom": -0.757, "structure_is_from": "OQMD"}, {"formula": "Mg15Ir5Si2", "space_group": "P4_2/n", "share_of_atoms": 0.344, "formation_energy_eV_per_atom": -0.443}, {"formula": "Mg2Si", "space_group": "Fm-3m", "share_of_atoms": 0.141, "formation_energy_eV_per_atom": -0.204, "structure_is_from": "the Materials Project"}], "energy_above_that_mixture_meV_per_atom": -71}, "notes_on_the_results": {"notes": ["The relaxed crystal is itself among the listed phases, one from OQMD.", "No moments survive from a start with parallel spins."]}, "run_times": {"relaxation_and_ground_state": ["The learned potential PET-MAD, first guess at the structure, which DFT may not use (8 atoms): 20 s on 4 vCPUs (AMD EPYC).", "Our DFT code, r²SCAN single point, 4 runs (8 atoms): from 4 s (324 k-points, light settings) to 10 s (324 k-points, spin-polarised, light settings) on 4 vCPUs (AMD EPYC), summing to 30 s.", "Our DFT code, r²SCAN relaxation (8 atoms, 405 k-points, 6 steps): 11 s on 4 vCPUs (AMD EPYC).", "Our DFT code, r²SCAN relaxation (8 atoms, 864 k-points, 5 steps): 9 s on 16 vCPUs (AMD EPYC).", "Our DFT code, r²SCAN single point with band energies (8 atoms, 500 k-points, bands at 158 k-points): 17 s on 4 vCPUs (AMD EPYC).", "Our DFT code, r²SCAN single point with density of states (8 atoms, 196 k-points, 1,568-point k-mesh for the density of states): 9 s on 4 vCPUs (AMD EPYC).", "Our DFT code, r²SCAN+SOC single point with density of states (8 atoms, 196 k-points, 1,568-point k-mesh for the density of states): 26 s on 16 vCPUs (AMD EPYC).", "Together these used 15 vCPU-minutes."]}}